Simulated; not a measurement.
{"formula": "FeCo2Sn3", "space_group": "Pmma", "property": "magnetic moments under pressure", "method": {"name": "r²SCAN, from cells of slightly less and more volume with the shape and atoms relaxed, at 0 K", "program": "dft", "known_error": "In our tests of r²SCAN on three strongly magnetic metals, the net moment's fall with pressure was within 12% of the measured one in two of them, but three times too small in YFe₂, and in 29 crystals whose d ln m/d ln V was 1 or more, another meta-GGA found no magnetic order in half, and typically differed by a factor of two in the rest."}, "notes": ["The values leave out spin–orbit coupling.", "The remaining notes are on the crystal's structure and ground state.", "r²SCAN puts the magnetic metals Cr, Fe and Co too low in energy beside many of their compounds, so one that has been made can seem unstable, most of all where that element is among its competing phases. r²SCAN puts grey tin, the reference for Sn, about 0.1 eV per atom too far below white tin, the metal (against the real difference in Mehl et al., arXiv:2010.07168). So a metal's formation energy can be about 0.1 eV too high for each Sn atom, as our fit to measured intermetallics also finds, with a wide scatter. That changes its energy above the hull only where elemental Sn is a competing phase.", "r²SCAN can give a metal moments that are too large, or that the real one lacks, and can choose the wrong order."], "structure": {"cell": {"a": 5.205, "b": 4.373, "c": 9.236}, "sites": [["Fe", "2a", 0, 0, 0], ["Co", "2c", 0, 0, 0.5], ["Co", "2e", 0.25, 0, 0.2432], ["Sn", "2e", 0.25, 0, 0.7427], ["Sn", "2f", 0.25, 0.5, 0.0876], ["Sn", "2f", 0.25, 0.5, 0.4153]], "relaxed_in": "r²SCAN", "starting_structure": "a calculated one, made by putting other elements into a structure from the Materials Project or the Crystallography Open Database and relaxing it with the learned potential PET-OMat"}, "values": {"log_moment_slope_with_log_volume": 2.18, "hydrostatic_bulk_modulus_GPa": 102}, "ground_state": {"method": "r²SCAN", "program": "dft", "energy_above_hull_meV_per_atom": 141, "magnetic_order": "antiferromagnetic"}, "notes_on_the_results": {"notes": ["With 2% less and more volume (steps of 0.02 in ln V), and the shape and atoms relaxed, in the same magnetic order, the pressure changes by +2.15 and −1.93 GPa, which is a bulk modulus of 102 GPa. Each 1% of volume changes a by 0.32%, b by 0.39% and c by 0.29%.", "The integral of the spin density's size, which is 0.93 μB per atom, changes by −4.52% when squeezed and by +4.21% when stretched, so d ln m/d ln V is 2.18.", "The remaining notes are on the crystal's structure and ground state.", "Another structure of this formula, one from OQMD in space group Cmmm, lies 9 meV per atom below the crystal."]}, "run_times": {"this_property": ["r²SCAN relaxation in a fixed cell, 8 runs (24 atoms, 224 k-points, spin-polarised): from 63 s (1 step) to 1.9 min (4 steps) on 16 vCPUs (AMD EPYC), summing to 12 min."]}}